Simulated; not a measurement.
{"formula": "Li4PdCrO6", "space_group": "C2", "property": "effective masses", "method": {"name": "r²SCAN without spin–orbit coupling or phonons, as the bare bands' conductivity masses, averaged over each edge's carriers at 300 K", "program": "The DFT code and BoltzTraP2 26.3.1"}, "notes": ["A carrier's mass is the harmonic mean over directions.", "The distance to the next band is the least at one k-point, among the states within 0.1 eV of the edge.", "A density-of-states mass is that of one band with both spins which would hold as many carriers.", "The moments are held in their order, which a real crystal may have lost at 300 K. Another order, even of nearly the same energy, can halve or double a heavy mass.", "Coordinates of k are in the reciprocal axes of the conventional cell.", "The remaining notes are on the crystal's structure and ground state.", "r²SCAN can choose the wrong magnetic order, or give one to a crystal that really has none."], "caution": "Some of these results are doubtful; see the notes after them.", "structure": {"cell": {"a": 5.025, "b": 8.718, "c": 5.045, "beta": 109.19}, "sites": [["Li", "2a", 0, 0, 0], ["Li", "2a", 0, 0.3261, 0], ["Li", "2a", 0, 0.6731, 0], ["Li", "2b", 0, 0.1697, 0.5], ["Pd", "2b", 0, 0.8336, 0.5], ["Cr", "2b", 0, 0.5023, 0.5], ["O", "4c", 0.2255, 0.6608, 0.7312], ["O", "4c", 0.2327, 0.4905, 0.2725], ["O", "4c", 0.2451, 0.3445, 0.7328]], "relaxed_in": "r²SCAN", "starting_structure": "a calculated one from the Open Quantum Materials Database"}, "values": {"electron_mass_mₑ": 12, "electron_masses_by_direction_mₑ": {"at 10° from [10−1]": 7.3, "at 10° from [101]": 16, "along b": 16}, "electron_density_of_states_mass_mₑ": 8.6, "effective_density_of_conduction_states_at_300_K_per_cm3": 6.4e+20, "conduction_bottom_at": "zone-boundary point k = (0, 0, 0.5)", "distance_to_the_next_conduction_band_of_its_spin_eV": 1.2, "distance_to_the_conduction_bottom_of_the_other_spin_eV": 1.13, "hole_mass_mₑ": 6.4, "hole_masses_by_direction_mₑ": {"at 14° from [10−1]": 4.1, "at 14° from [101]": 6.5, "along b": 13}, "hole_density_of_states_mass_mₑ": 8.2, "effective_density_of_valence_states_at_300_K_per_cm3": 5.9e+20, "valence_top_at": "near k = (0.33, 0, −0.56)", "distance_to_the_next_valence_band_of_its_spin_eV": 0.04, "distance_to_the_valence_top_of_the_other_spin_eV": 0.56}, "ground_state": {"method": "r²SCAN", "program": "dft", "energy_above_hull_meV_per_atom": 50, "magnetic_order": "ferromagnetic", "kind_of_order_is_decided_in_this_method": false}, "notes_on_the_results": {"notes": ["HSE06 puts the valence top at zone-boundary point k = (0.5, 0.5, −0.5), so the holes' masses may differ from these.", "The gap of these bands, 0.43 eV, is well under HSE06's, 2.40, but HSE06 can overstate the gaps of such compounds, so either may be the nearer.", "The real crystal may be a metal, without these band edges.", "The remaining notes are on the crystal's structure and ground state.", "The magnetic order is undecided, since the lowest states are too close to rank with confidence.", "The gap depends on the order: in r²SCAN and on the same k-points, another state, with opposed spins and no net moment, has a gap that is 0.09 eV wider.", "Without a U, the gap in r²SCAN of a compound with moments on an open d shell can be several times too narrow."], "on_the_method": {"known_error": "We have no test on magnets or on bands as narrow as its electrons' and holes', whose masses depend strongly on the functional, and whose real carriers often hop as small polarons."}}, "run_times": {"this_property": ["r²SCAN single point with band energies, 5 runs (12 atoms, 450 k-points, spin-polarised): from 16 s (bands at 150 k-points) to 23 s (bands at 320 k-points) on 16 vCPUs, summing to 94 s.", "BoltzTraP2, band interpolation and Boltzmann transport (12 atoms, 3 bands, 406 irreducible k-points): 5 s on 4 vCPUs (AMD EPYC).", "Together these used 25 vCPU-minutes."]}}